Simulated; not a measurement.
{"fragment": "CH2NC", "formula": "C2H2N", "face": "RhAl(110)", "about": "Part of a network of reactions for the thermal atomic layer deposition of RhAl on itself. The slab was cut from the crystal at rev-vdW-DF2's lattice (a = 2.990 Å), and is 6.4 Å thick, with its lowest 50% of atoms held and Al and Rh outermost. In rev-vdW-DF2 it had the lowest surface energy of 8 endings of 5 low-index faces that aren't polar, each in its smallest cell, at chemical potentials midway between those of the film's equilibria with its two neighbouring solids. In rev-vdW-DF2's tests of this slab with Cl, CO and an adatom, a finer k-mesh than the energies' moved an energy of adsorption by up to 0.04 eV (2.3%), a wider cell (where the site was the same) by 0.009 eV (0.5%), and more held layers by 0.06 eV (3.7%), where the percentages are of those energies' mean size.", "method": "Plane-wave PAW DFT. rev-vdW-DF2 made the structures and vibrations, from starts that learned potentials proposed, and r²SCAN+rVV10, optB88-vdW and RPBE are single points on those structures. optB88-vdW is close kin to rev-vdW-DF2, so their agreement shows little, and RPBE has no dispersion, so it binds large fragments too weakly. A star marks what is adsorbed. Each fragment is alone in its cell on a clean face, where a film that grows is crowded and rough. Energies are electronic, with no zero-point energy unless they say so. The slab is Al32Rh32, with its lowest 32 atoms held, in a cell of 1.01 nm² by 25 Å, with a dipole correction. Its k-mesh is 2×2 shifted for structures and 3×3 for energies, which are extrapolated from a Gaussian smearing of 0.2 eV. Each energy had a search for lower electronic states. rev-vdW-DF2's also tested for a magnet, and the other methods have spin only where it found one. Free molecules and solids were relaxed in rev-vdW-DF2 too, in cells and meshes of their own, and each method has one cutoff for them and the slab. Atoms count as bonded within 1.22 times the sum of their covalent radii plus 0.1 Å, and hollows of different stacking aren't told apart. Wavenumbers are with the slab held still, so by the reduced mass the stretch of a bond to one of its atoms is too low, by up to about half where that atom is much the lighter.", "search": "The learned potential PET-MAD relaxed 112 starts, which were made by docking it at random sites. It then tried 64 changes to the lowest. Another learned potential relaxed 144 more starts. DFT relaxed 4 of the proposed structures.", "known_errors": ["Against 9 binding energies of H, O and small molecules on Ru, Rh and Ir, derived from measurements, the mean absolute error was 0.33 eV (29% of the mean size) in rev-vdW-DF2, 0.49 (43%) in r²SCAN+rVV10, 0.33 (29%) in optB88-vdW and 0.29 (25%) in RPBE. In rev-vdW-DF2, all of them were too strong. RPBE's error is mostly that of NH₃ and two alkanes, which it binds too weakly or not at all. In rev-vdW-DF2, 7 differences between them of over 0.2 eV (0.61 on average) were 25% off, and 100% had the right sign. So rev-vdW-DF2 missed our pass mark (0.2 eV and 25%, with differences under 50% off and 85% right in sign). Trends between faces are barely tested. No measured case had a halogen, a precursor or a large ligand, or was on Mo or a compound.", "A random 75 early fragments were searched again, about three times as hard and from another seed. In rev-vdW-DF2 that found a state over 0.1 eV lower (3% of a mean formation energy) in 6 of them, by at most 0.8 eV. The larger ones among them had had about 50 to 65 starts on PET-MAD, where later ones have 112."], "first_starts_that_became_something_else_on_PET-MAD": {"cyclo[CCH2N]*": 1}, "formation_energy_eV": {"reaction": "2 CH4(g) + NH3(g) → CH2NC* + 4.5 H2(g)", "rev-vdW-DF2": 3.56, "r²SCAN+rVV10": 3.94, "optB88-vdW": 3.54, "RPBE": 4.48, "range": "0.94 eV, 24% of their mean size (0.40 eV without RPBE)", "signs": "agree"}, "in_rev-vdW-DF2": {"bonded": "C to 1 Rh (×2)", "bonds_to_the_slab_Å": {"C1–Rh(s)": [1.96], "C3–Rh(s)": [2.23]}, "own_bonds_Å": {"C1–N2": 1.2, "N2–C3": 1.43, "C3–H4": 1.1, "C3–H5": 1.1}, "bader_charge_e": -0.53, "bader_charges_e": {"C1": 0.55, "N2": -1.39, "C3": 0.21, "H4": 0.05, "H5": 0.05}, "work_function_eV": {"clean": 5.05, "with_it": 4.78}, "d_band_centre_of_the_bonded_atoms_when_clean_eV": -1.61, "largest_move_of_a_slab_atom_Å": 0.17, "wavenumbers_cm-1": "81 146 183 333 336 387 416 597 880 1056 1151 1409 1910 2965 3017", "poses_and_their_eV_above_it_on_the_structures_mesh": [["C to 1 Rh (×2)", 0.0], ["C to 2 Rh", 0.05], ["C to 1 Rh (×2)", 0.23], ["C to 1 Al and 2 Rh; N to 1 Al; C to 1 Rh", 0.25]], "structure_Å": "C1 0.00 0.00 1.59; N2 -0.86 0.61 2.18; C3 -2.02 1.43 2.06; H4 -1.82 2.39 2.55; H5 -2.86 0.94 2.56; Rh(s) 0.88 -0.63 -0.04; Rh(s) -2.59 1.83 -0.06"}, "run_times": ["a search for a fragment's poses with the learned potential PET-MAD (69 atoms): 200 s on 16 vCPUs (AMD EPYC).", "relaxations with a learned potential, and not DFT (69 atoms): 18 s on one shared H100.", "rev-vdW-DF2 relaxation of a slab, 5 runs (64 to 69 atoms): 21 to 127 s each on 16 vCPUs (AMD EPYC).", "rev-vdW-DF2 single point on a slab, with a search for lower electronic states, 4 runs (64 to 69 atoms): 12 to 264 s each on 16 vCPUs (AMD EPYC, Intel Xeon).", "r²SCAN+rVV10 single point on a slab, with a search for lower electronic states, 2 runs (64 to 69 atoms): 72 to 90 s each on 16 vCPUs (AMD EPYC).", "optB88-vdW single point on a slab, with a search for lower electronic states, 2 runs (64 to 69 atoms): 21 to 56 s each on 16 vCPUs (AMD EPYC, Intel Xeon).", "RPBE single point on a slab, with a search for lower electronic states, 2 runs (64 to 69 atoms): 18 to 60 s each on 16 vCPUs (AMD EPYC, Intel Xeon).", "rev-vdW-DF2 force constants of an adsorbate by finite differences in the DFT code (69 atoms): 428 s on 16 vCPUs (AMD EPYC)."]}